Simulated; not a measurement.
{"formula": "TaNbAuC", "space_group": "R3m", "property": "electric field gradients and quadrupole couplings", "method": {"name": "r²SCAN", "program": "dft", "known_error": "These runs use's own PAW data, which differ from the ground state's."}, "notes": ["The gradients are for atoms at rest. Vzz is the tensor's principal value of largest size. A coupling is the size of eQVzz/h, for the isotope's tabulated quadrupole moment Q (Stone, IAEA, INDC(NDS)-0833, 2021).", "Spin–orbit coupling is left out, which can move the gradients at and beside Ta and Au. In our tests it moved some heavy elements' by next to nothing, and Bi's in Bi₂Se₃ by over half."], "caution": "Some of these results are doubtful; see the notes after them.", "structure": {"cell": {"a": 3.139, "c": 20.864}, "sites": [["Ta", "3a", 0, 0, 0], ["Nb", "3a", 0, 0, 0.2178], ["Au", "3a", 0, 0, 0.4401], ["C", "3a", 0, 0, 0.6103]], "relaxed_in": "r²SCAN", "starting_structure": "a calculated one from the Alexandria database"}, "values": {"sites": {"Ta": {"Vzz_1e21_V_per_m2": 7.26, "asymmetry": 0.0, "isotope": "181Ta", "quadrupole_coupling_size_MHz": 556, "highest_NQR_line_MHz": 119}, "Nb": {"Vzz_1e21_V_per_m2": 2.72, "asymmetry": 0.0, "isotope": "93Nb", "quadrupole_coupling_size_MHz": 21.1, "highest_NQR_line_MHz": 3.51}, "Au": {"Vzz_1e21_V_per_m2": -38.6, "asymmetry": 0.0, "Vzz_axis": "along c", "isotope": "197Au", "quadrupole_coupling_size_MHz": 510, "highest_NQR_line_MHz": 255}, "C": {"Vzz_1e21_V_per_m2": 0.15, "asymmetry": 0.0}}}, "ground_state": {"method": "r²SCAN", "program": "dft", "energy_above_hull_meV_per_atom": 44, "magnetic_order": "none"}, "notes_on_the_results": {"notes": ["By Löwdin's projections in the DFT code, Au's d orbitals hold 9.55 electrons, and dxy + dx²−y² − (dxz + dyz)/2 − dz² is +0.09, with z along the axis of Vzz. These counts move charge from anions to cations, so they compare only between sites with like neighbours, and to about 0.03 electron. A positive imbalance makes Vzz more positive, but uneven p orbitals, which aren't counted, often outweigh it.", "The gradient at Au is less sure than the known error says. Those of linear gold(I) were 11 to 38% too small, and those of square-planar gold(III) up to 1.9 mm/s off, most of all where the measured one is near zero.", "At Ta, Nb and C, a coarser mesh of k-points may change the gradient by up to a quarter, or by 0.04 × 10²¹ V/m² where it is small."]}, "run_times": {"this_property": ["r²SCAN single point with electric field gradients (4 atoms, 21,296 k-points): 6.0 min on 4 vCPUs (Intel Xeon).", "r²SCAN single point with electric field gradients on a coarser k-mesh as a check (4 atoms, 8,000 k-points): 1.8 min on 4 vCPUs (Intel Xeon).", "r²SCAN single point (4 atoms, 4,624 k-points): 37 s on 4 vCPUs (AMD EPYC).", "Together these used 33 vCPU-minutes."]}}